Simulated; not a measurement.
{"formula": "Tl2CdSnSe4", "space_group": "I-42m", "property": "relaxed structure and ground state", "method": {"name": "B3LYP", "program": "dft", "in_general": "The crystal is relaxed with density functional theory in a plane-wave PAW code, using B3LYP, a hybrid functional that was fitted to molecules, with a fifth of exact exchange, with spin. DFT starts from a learned potential's guess (PET-MAD or PET-OMat) where that lies near the starting structure, and from the starting structure too where the guess goes far. A few collinear magnetic orders are tried wherever a moment survives, and the relaxation keeps the starting symmetry unless such an order lowers it. All this is at 0 K, for perfectly ordered crystals, without zero-point energy, spin–orbit coupling, a Hubbard U or long-range dispersion forces. Here r²SCAN relaxes each crystal first and searches its magnetic orders. B3LYP then relaxes it again on a coarser k-mesh, and its energy is corrected to the usual mesh by the change that r²SCAN shows between the two. In HSE06, where we tested it, that leaves an error of about 2 meV per atom in an insulator, and up to 20 in a metal. Where both functionals give a crystal no moments and a gap of over 0.15 eV, and r²SCAN shows that the coarser mesh displaces its structure, that is corrected in the same way.", "caveats": ["Spin–orbit coupling, which is left out, may narrow this gap. In our tests on 202 insulators with thallium, pooled over methods from PBE and r²SCAN to hybrids and G₀W₀, it took 0.15 eV off the gap in the median, and up to 1.0."]}, "values": {"volume_Å3_per_atom": 32.06, "density_g_per_cm3": 6.19, "formation_energy_eV_per_atom": -0.552, "band_gap_eV": 1.93, "least_direct_gap_eV": 1.93, "magnetic_order": "none"}, "structure": {"cell": {"a": 8.494, "c": 7.111}, "sites": [["Tl", "4c", 0, 0.5, 0], ["Cd", "2a", 0, 0, 0], ["Sn", "2b", 0, 0, 0.5], ["Se", "8i", 0.1644, 0.1644, 0.2679]], "relaxed_in": "B3LYP", "starting_structure": "a calculated one, made by putting other elements into a structure from the Materials Project or the Crystallography Open Database and relaxing it with the learned potential PET-OMat", "before_relaxation": {"space_group": "I-42m", "cell": {"a": 8.253, "c": 7.038}, "sites": [["Tl", "4c", 0, 0.5, 0], ["Cd", "2a", 0, 0, 0], ["Sn", "2b", 0, 0, 0.5], ["Se", "8i", 0.1704, 0.1704, 0.2661]]}}, "notes_on_the_results": {"notes": ["Relaxed Tl₂CdSnSe₄: space group I-42m, 8 atoms in the primitive cell, 32.06 Å³ per atom, 6.19 g/cm³", "Neighbours: Tl has 2 Tl at 3.56 Å (180° apart). Cd has 4 Se at 2.74 Å [CdSe₄ tetrahedron, angles 92 to 119°]. Sn has 4 Se at 2.57 Å [SnSe₄ tetrahedron, angles 100 to 114°]. Se has 1 Sn at 2.57 Å and 1 Cd at 2.74 Å (Sn–Se–Cd 84°). The shortest Cd–Sn distance is 3.56 Å.", "The strongest bonds, judged by their lengths, form chains, and the shortest contact between those is Tl–Se at 3.58 Å.", "Formation energy: −0.552 eV per atom, from hcp Tl (space group P6_3/mmc), hcp Cd (space group P6_3/mmc), grey Sn (space group Fd-3m) and trigonal Se (space group P3_121).", "Magnetism: no moments.", "r²SCAN had relaxed the crystal to 28.87 Å³ per atom.", "Band gap (B3LYP): 1.93 eV, direct, at the zone-boundary point k = (1, 0, 0). Spin–orbit coupling, which is left out, may narrow this gap. In our tests on 202 insulators with thallium, pooled over methods from PBE and r²SCAN to hybrids and G₀W₀, it took 0.15 eV off the gap in the median, and up to 1.0. On this structure r²SCAN's gap is 1.26 eV, and direct. Here k is in the reciprocal axes of the conventional cell."]}, "run_times": {"this_calculation": ["The learned potential PET-MAD, first guess at the structure, which DFT may not use (8 atoms): 13 s on 4 vCPUs (AMD EPYC).", "r²SCAN single point, 3 runs (8 atoms): from 7 s (3×3×3 k-mesh) to 22 s (6×6×6 k-mesh) on 4 vCPUs (AMD EPYC), summing to 39 s.", "r²SCAN relaxation, 2 runs (8 atoms, 5 steps): 9 s (45 k-points) and 48 s (192 k-points) on 4 vCPUs.", "B3LYP relaxation (8 atoms, 3×3×3 k-mesh, 6 steps): 56 s on 16 vCPUs (AMD EPYC).", "r²SCAN single point with band energies, 2 runs (8 atoms, 32 k-points): 10 s (bands at 3 k-points) and 30 s (bands at 36 k-points) on 4 vCPUs.", "B3LYP single point with band energies (8 atoms, 4×4×4 k-mesh, bands at 2 k-points): 57 s on 16 vCPUs (AMD EPYC).", "Together these used 40 vCPU-minutes."]}}